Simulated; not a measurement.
{"formula": "Sc", "space_group": "P6_3/mmc", "property": "orbital make-up of the electronic states", "method": {"name": "r²SCAN, with Löwdin's projections of the states", "program": "our DFT code", "known_error": "In our tests on 61 crystals, our DFT code and VASP agreed within 0.05 eV on a centre and 1 point on a share nine times in ten, but another choice of orbitals often changes a share by 10 to 60% of itself, and typically moves a centre by 0.1 eV, or by 0.3 for an early metal's d and 0.7 for a metal's p."}, "notes": ["Our DFT code projects the states on free atoms' orbitals, made orthogonal by Löwdin's method, and our own script averages over energy, so counts and shares are approximate.", "A shell's centre is the mean energy of the middle 80% of its filled states, over all its element's atoms, and its marks are the means around their 10% and 90% points. Its count includes its share of the bonds, so a formally empty shell has one too.", "Energies are from the Fermi level, and states are counted down to −17 eV. A shell may have gaps between its marks, so its centre is a mean and needn't be a level. Weight in a distant band can pull a mark far out, and the centre too.", "Densities of states are of both spins, and are converged to about 5%, except beside narrow peaks and in dips. Those at the Fermi level are averaged over about 0.1 eV, so beside a steep edge they take in its tail.", "The rest of the states lies in shells that aren't named, such as most elements' outer s, or in no orbital, as between the atoms. Most metals' empty p shells aren't projected on, so their neighbours' counts and shares take in part of that weight.", "The d shell of Sc is wide enough to take in part of the neighbours' states, so its weight in the filled states and at the Fermi level can be too high.", "The remaining notes are on the crystal's structure and ground state.", "r²SCAN can give a metal moments that are too large, or that the real one lacks, and can choose the wrong order."], "values": {"filled_shells": {"Sc 3d": {"electrons_per_atom": 1.9, "centre_eV": -0.97, "lower_mark_eV": -2.1, "upper_mark_eV": -0.3}}, "states_at_the_fermi_level_per_eV_per_atom": 0.84, "mean_states_per_eV_per_atom_in_ranges_from_the_fermi_level": {"−1.5 to 0 eV": 1.18, "−0.3 to 0 eV": 0.8, "0 to 0.3 eV": 0.95, "0 to 1.5 eV": 1.73}, "shares_at_the_fermi_level_percent": {"Sc 3d": 89, "the rest": 11}, "states_at_the_fermi_level_per_eV_per_atom_of_its_element": {"Sc 3d": 0.75}}, "structure": {"cell": {"a": 3.287, "c": 5.333}, "sites": [["Sc", "2c", "1/3", "2/3", 0.25]], "relaxed_in": "r²SCAN", "starting_structure": "a measured one from the Crystallography Open Database"}, "ground_state": {"method": "r²SCAN", "program": "our DFT code", "energy_above_hull_meV_per_atom": 0, "magnetic_order": "ferromagnetic"}, "notes_on_the_results": {"notes": ["Within 1.5 eV of the Fermi level the density of states, per eV and atom and averaged over about 0.1 eV, is highest (2.45) at +1.30 eV. Within 1.5 eV of the Fermi level it is lowest (0.76) at −0.25 eV."]}, "run_times": {"this_property": ["Our DFT code, r²SCAN single point with density of states (2 atoms, 1,008 k-points, 6,877-point k-mesh for the density of states, spin-polarised): 17 s on 4 vCPUs (Intel Xeon)."]}}